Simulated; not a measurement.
{"formula": "LiVO2(TeO3)", "space_group": "P2_12_12_1", "property": "electric field gradients and quadrupole couplings", "method": {"name": "r²SCAN", "program": "dft", "known_error": "In our tests on 74 crystals, 83 quadrupole couplings of various elements lay typically 10% from the measured ones, and within 25% four times in five, though small ones can be far off."}, "notes": ["The gradients are for atoms at rest. Vzz is the tensor's principal value of largest size. A coupling is the size of eQVzz/h, for the isotope's tabulated quadrupole moment Q (Stone, IAEA, INDC(NDS)-0833, 2021). A site's number counts its element's sites in the structure's order.", "Spin–orbit coupling is left out, which can move the gradients at and beside Te. In our tests it moved some heavy elements' by next to nothing, and Bi's in Bi₂Se₃ by over half.", "The remaining notes are on the crystal's structure and ground state.", "In a chromate or an alkali metal's vanadate, the gap in r²SCAN can be too wide, as four were by 15 to 23% in our tests."], "caution": "Some of these results are doubtful; see the notes after them.", "values": {"sites": {"Li": {"Vzz_1e21_V_per_m2": -0.098, "asymmetry": 0.94, "isotope": "7Li", "quadrupole_coupling_size_MHz": 0.095, "highest_NQR_line_MHz": 0.054}, "V": {"Vzz_1e21_V_per_m2": -5.83, "asymmetry": 0.23, "Vzz_axis": "towards a neighbouring O", "isotope": "51V", "quadrupole_coupling_size_MHz": 7.33, "highest_NQR_line_MHz": 1.56}, "Te": {"Vzz_1e21_V_per_m2": -52.8, "asymmetry": 0.17}, "O1": {"Vzz_1e21_V_per_m2": -3.25, "asymmetry": 0.53, "isotope": "17O", "quadrupole_coupling_size_MHz": 2.01, "highest_NQR_line_MHz": 0.575}, "O2": {"Vzz_1e21_V_per_m2": 11.3, "asymmetry": 0.27, "isotope": "17O", "quadrupole_coupling_size_MHz": 6.97, "highest_NQR_line_MHz": 2.06}, "O3": {"Vzz_1e21_V_per_m2": 8.67, "asymmetry": 0.46, "isotope": "17O", "quadrupole_coupling_size_MHz": 5.37, "highest_NQR_line_MHz": 1.55}, "O4": {"Vzz_1e21_V_per_m2": 10.3, "asymmetry": 0.11, "isotope": "17O", "quadrupole_coupling_size_MHz": 6.36, "highest_NQR_line_MHz": 1.9}, "O5": {"Vzz_1e21_V_per_m2": -2.19, "asymmetry": 0.14, "isotope": "17O", "quadrupole_coupling_size_MHz": 1.35, "highest_NQR_line_MHz": 0.405}}}, "structure": {"cell": {"a": 5.132, "b": 8.331, "c": 9.577}, "sites": [["Li", "4a", 0.037, 0.1195, 0.0262], ["V", "4a", 0.0419, 0.4767, 0.1482], ["Te", "4a", 0.037, 0.1845, 0.6466], ["O", "4a", 0.1589, 0.508, 0.3094], ["O", "4a", 0.1647, 0.0238, 0.5312], ["O", "4a", 0.1843, 0.6758, 0.0811], ["O", "4a", 0.2156, 0.1006, 0.8077], ["O", "4a", 0.2124, 0.3244, 0.0897]], "relaxed_in": "r²SCAN", "starting_structure": "a calculated one from the Materials Project"}, "ground_state": {"method": "r²SCAN", "program": "dft", "energy_above_hull_meV_per_atom": 0, "magnetic_order": "none"}, "notes_on_the_results": {"notes": ["By Löwdin's projections, V's d orbitals hold 3.23 electrons, and dxy + dx²−y² − (dxz + dyz)/2 − dz² is −0.08, with z along the axis of Vzz. These counts move charge from anions to cations, so they compare only between sites with like neighbours, and to about 0.03 electron. A positive imbalance makes Vzz more positive, but uneven p orbitals, which aren't counted, often outweigh it.", "Where the asymmetry is near 1, Vzz's sign and axis say little.", "The remaining notes are on the crystal's structure and ground state.", "Learned potentials relaxed some other structures of this formula and put them higher, and DFT didn't calculate them, so one may still be lower."]}, "run_times": {"this_property": ["r²SCAN single point with electric field gradients (32 atoms, 108 k-points): 19 s on 16 vCPUs (AMD EPYC).", "r²SCAN single point (32 atoms, 108 k-points): 33 s on 16 vCPUs (AMD EPYC).", "Together these used 14 vCPU-minutes."]}}